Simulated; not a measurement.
{"step": "H in the O vacancy → the vacancy + H on a nearby anion, in a cell of charge +1", "site": "a vacancy of O", "place": "0.0 Å into the bixbyite In₂O₃ from interface 1, bixbyite In₂O₃(001) under amorphous Al₂O₃", "stack": "amorphous Al₂O₃ on bixbyite In₂O₃(001)", "series": ["the reactions of one O vacancy (at O172, a vacancy of O) in a stack of amorphous Al₂O₃ on bixbyite In₂O₃(001), by the reagent", "the step H in the O vacancy → the vacancy + H on a nearby anion, in a cell of charge +1, at the O vacancy of bixbyite In₂O₃ in a stack of amorphous Al₂O₃ on bixbyite In₂O₃(001), by its depth at interface 1, bixbyite In₂O₃(001) under amorphous Al₂O₃"], "model": "The clean cell has 230 atoms and is 10.2 × 10.2 Å in the plane. It repeats 15 Å of bixbyite In₂O₃ and 12 Å of amorphous Al₂O₃, with no vacuum. The periodic stack has 15 Å of bixbyite In₂O₃(001), at its own lattice, and 12 Å of amorphous Al₂O₃, with two abrupt interfaces and no hydrogen. The glass was melted and quenched between the crystal's faces, with springs to keep the crystal whole, on the learned potential NEP89, and then annealed on the learned potential PET-MAD, while a restraint kept the layers from polarising along the normal. This one was chosen from 8 that r²SCAN relaxed, by their energies, gaps, built-in fields and odd coordinations. r²SCAN aged it by keeping whichever of 140 local disturbances lowered it, and relaxed its atoms and its period. It is one model of many possible local structures. The disorder of so small a cell leaves a built-in field of about 0.5 V/nm in the film, in HSE06, which shifts its levels with depth.", "method": "Plane-wave PAW DFT in our DFT code, with waves that fade out about a cutoff of 510 eV and end at 561, the one k-point (¼, ¼, ¼) and 0.01 eV of Gaussian smearing. A model of springs sketched routes for this step, with its possible partners and the sides from which they meet. A learned potential followed those, and proposed 4 routes. The meta-GGA r²SCAN took a single point at each one's top, and relaxed the ends of each, with all atoms free in a fixed lattice. It ran a climbing-image nudged elastic band of five inner images on 3 of them, and the one with about the lowest top is given, with a preference for the named bonds and for low ends. The screened hybrid HSE06 then relaxed that route's ends and band again. The values in the double range-separated hybrid HISS are single points on HSE06's structures. A charge's periodic images are removed by this study's own solution of Komsa and Pasquarello's model for layered dielectrics. A band edge is the bulk's in the same functional, lined up by the potential in its layer. Every functional's start, top and end were solved with a search for lower electronic states. This is one step at one site of one model, and another mechanism can be lower. The energies have no vibrations, tunnelling or temperature.", "known_errors": "Against 10 measured activation energies of H₂'s reaction with dangling bonds and of the H's loss, with zero-point terms, HSE06 was 0.35 eV off on average (16% of their size). That missed our marks, but beat predicting no change between like cases. The others' mean misses were: HISS 0.36 eV (17%), r²SCAN 0.39 eV (18%). At the Si and Ge of a channel, its barriers counted from H₂ in the gas were on average 0.33 eV too low (21%), and its energies to free an H atom 0.48 eV too high (18%). Some of the measured barriers count from H₂ dissolved in the oxide, which could move that first error by 0.1 eV (6%) either way. Those are all in Si, SiGe, SiC or SiO₂, and no other material's, passivant's or step's energy was checked. In 162 cases drawn at random, a wider search from another seed found a top over 0.1 eV lower in r²SCAN for 11, by up to 1.05 eV (65% of its barrier). In 124 cases, VASP's r²SCAN barrier on the same structures differed by 0.01 eV on average (0.9%).", "notes": ["In r²SCAN another route's end, with the products placed otherwise, lies 0.55 eV under this one's, so the barrier from there is that much higher."], "conventions": "The reaction energy is the end's less the start's. Each is this route's own local minimum, with the reactants or the products side by side, and their lowest form can lie well under it. Atoms keep their numbers in the clean stack, but for added ones and the site's own H, which follow those, and z runs across the layers. Each near atom is given in one periodic image, so a bond may cross the cell's edge. An IAO charge is an atom's charge in our DFT code's intrinsic atomic orbitals. This thin cell's gap is wider than the bulk's, so it can hold a carrier on atoms that it would leave in a thick layer.", "bonds_in_HSE06": {"broken": ["In48–O193", "In48–O206", "Al151–H231"], "formed": ["Al138–O193", "O206–H231"]}, "barrier_eV": {"HSE06": 1.94, "HISS": 2.17, "r²SCAN": 1.93}, "reverse_barrier_eV": {"HSE06": 1.19, "HISS": 1.33, "r²SCAN": 1.04}, "reaction_energy_eV": {"HSE06": 0.75, "HISS": 0.85, "r²SCAN": 0.89}, "agreement_of_the_functionals": {"spread_of_the_barrier": "0.24 eV, or 12% of HSE06's barrier", "all_give_the_reaction_energy_one_sign": true}, "paths": {"HSE06": {"distance_along_it_angstrom": [0.0, 0.75, 1.45, 2.13, 2.9, 3.52, 4.06], "uncorrected_energy_eV": [0.0, 0.13, 0.22, 0.7, 1.94, 0.84, 0.74], "lengths_angstrom": {"In48–O193": [2.32, 2.82, 3.25, 3.27, 3.26, 3.27, 3.28], "In48–O206": [2.18, 2.18, 2.23, 2.54, 2.64, 2.76, 2.81], "In48–H231": [2.11, 1.94, 1.87, 1.83, 1.84, 2.11, 2.17], "Al138–O193": [3.25, 2.73, 2.2, 2.14, 2.12, 2.07, 2.07], "Al151–H231": [1.75, 1.75, 1.73, 1.87, 2.5, 3.01, 3.25], "O206–H231": [3.07, 2.92, 2.76, 2.33, 1.49, 0.98, 0.97]}}, "r²SCAN": {"distance_along_it_angstrom": [0.0, 0.7, 1.34, 2.01, 2.79, 3.36, 3.86], "uncorrected_energy_eV": [0.0, 0.13, 0.25, 0.7, 1.94, 1.0, 0.88], "lengths_angstrom": {"In48–O193": [2.33, 2.73, 3.21, 3.26, 3.25, 3.26, 3.27], "In48–O206": [2.25, 2.26, 2.26, 2.51, 2.65, 2.75, 2.84], "In48–H231": [2.08, 1.93, 1.88, 1.84, 1.84, 2.08, 2.14], "Al138–O193": [3.23, 2.79, 2.24, 2.15, 2.13, 2.09, 2.09], "Al151–H231": [1.76, 1.75, 1.73, 1.85, 2.52, 2.99, 3.23], "O206–H231": [3.03, 2.9, 2.77, 2.34, 1.5, 0.99, 0.98]}}}, "hydrogen's_vibrations_in_r²SCAN": {"moving_atoms_with_all_others_held": ["H231"], "harmonic_modes_per_cm": {"start": [694, 1012, 1300], "top": ["1276i", 817, 1479], "end": [759, 996, 3311]}, "zero_point_energy_to_add_eV": {"barrier": {"H": -0.044, "D": -0.031}, "reverse_barrier": {"H": -0.172, "D": -0.121}, "reaction_energy": {"H": 0.128, "D": 0.09}}}, "rates": {"about": "Estimates as (kT/h) exp(−barrier/kT), with any zero-point term above, and with no entropy or tunnelling. They are for atoms that already lie as at that end, so the supply of a reactant isn't in them. A barrier under 0.15 eV has none, nor has a path with no top between its ends, or an end that is held or that lies over a dip. The isotope ratio is from the harmonic partition functions of the modes above. An error of 0.1 eV is a factor of 18 at 125 °C, and of 6 at 400 °C.", "forward at 125 °C": {"log10_per_second": {"HSE06": -11.1, "HISS": -14.0, "r²SCAN": -11.0}, "spread_in_decades": 3.0, "rate_over_that_with_D_for_every_moving_H": 1.6}, "forward at 400 °C": {"log10_per_second": {"HSE06": -1.0, "HISS": -2.8, "r²SCAN": -1.0}, "spread_in_decades": 1.8, "rate_over_that_with_D_for_every_moving_H": 1.5}, "reverse at 125 °C": {"log10_per_second": {"HSE06": 0.0, "HISS": -1.7, "r²SCAN": 1.9}, "spread_in_decades": 3.6, "rate_over_that_with_D_for_every_moving_H": 4.5}, "reverse at 400 °C": {"log10_per_second": {"HSE06": 5.5, "HISS": 4.5, "r²SCAN": 6.6}, "spread_in_decades": 2.1, "rate_over_that_with_D_for_every_moving_H": 2.6}}, "electrons_in_HSE06": {"gap of bixbyite In₂O₃, eV": 2.6, "start": {"iao_charges": {"H231": -0.24, "Al151": 1.23, "In48": 1.21, "In44": 1.26, "O206": -0.84}}, "top": {"iao_charges": {"H231": 0.13, "Al151": 1.17, "In48": 0.9, "In44": 1.26, "O206": -0.8}, "localised orbitals over the valence edge of bixbyite In₂O₃": [{"eV": 0.33, "spin": "both", "filling": 1.0, "largest_shares": {"O206": 0.25, "H231": 0.2, "In48": 0.12, "Al151": 0.08}}]}, "end": {"iao_charges": {"H231": 0.35, "Al151": 1.11, "In48": 0.7, "In44": 1.25, "O206": -0.72}, "localised orbitals over the valence edge of bixbyite In₂O₃": [{"eV": 0.6, "spin": "both", "filling": 1.0, "largest_shares": {"In48": 0.29, "Al151": 0.15, "H231": 0.09, "O97": 0.07}}, {"eV": 4.54, "spin": "both", "filling": 0.0, "largest_shares": {"In44": 0.14, "O102": 0.05, "In48": 0.05, "O227": 0.04}}]}}, "ends_in_HSE06": {"start": [{"atom": "H231", "bonds_angstrom": {"Al151": 1.748, "In48": 2.113}, "bond_angles_degrees": [98.1]}, {"atom": "Al151", "bonds_angstrom": {"O190": 1.722, "O115": 1.722, "O193": 1.74, "H231": 1.748}, "bond_angles_degrees": [94.8, 102.3, 105.1, 110.6, 120.2, 121.0]}, {"atom": "In48", "bonds_angstrom": {"H231": 2.113, "O100": 2.119, "O97": 2.14, "O114": 2.156, "O206": 2.177, "O193": 2.319}}, {"atom": "In44", "bonds_angstrom": {"O102": 2.071, "O227": 2.077, "O216": 2.143, "O99": 2.153, "O88": 2.266}}, {"atom": "O206", "bonds_angstrom": {"Al143": 1.851, "In46": 2.09, "In48": 2.177}, "bond_angles_degrees": [101.3, 102.2, 122.1]}], "end": [{"atom": "H231", "bonds_angstrom": {"O206": 0.969}}, {"atom": "Al151", "bonds_angstrom": {"O115": 1.73, "O193": 1.736, "O190": 1.736, "In48": 2.78}, "bond_angles_degrees": [87.7, 90.2, 107.2, 109.8, 111.2, 145.5]}, {"atom": "In48", "bonds_angstrom": {"O97": 2.095, "O100": 2.114, "O114": 2.366, "Al151": 2.78}, "bond_angles_degrees": [91.8, 94.5, 99.7, 102.0, 106.6, 156.3]}, {"atom": "In44", "bonds_angstrom": {"O227": 2.066, "O102": 2.066, "O216": 2.134, "O99": 2.139, "O88": 2.271}}, {"atom": "O206", "bonds_angstrom": {"H231": 0.969, "Al143": 1.945, "In46": 2.155}, "bond_angles_degrees": [110.1, 112.2, 123.0]}]}, "near_atoms_in_HSE06_angstrom": {"start": {"H231": [1.48, -0.1, -0.56], "O206": [-1.57, -0.21, -0.26], "In48": [-0.13, 1.05, -1.3], "Al151": [2.12, 1.07, 0.57], "Al156": [-0.91, -2.21, 1.27], "O114": [-1.61, 2.39, -0.47], "Al143": [-2.68, 1.07, 0.5], "O199": [-1.16, -0.87, 2.44], "O100": [-0.89, -0.07, -2.93], "O117": [-0.34, -2.96, -0.24], "O193": [0.65, 2.0, 0.67], "In46": [-2.22, -1.48, -1.78], "O120": [-2.01, 1.93, 1.96], "Al147": [-0.75, 2.97, 1.17], "O115": [2.92, 0.57, 2.0], "O190": [3.13, 2.1, -0.37], "O97": [1.02, 2.19, -2.71], "O203": [-3.65, -0.25, 1.33], "O102": [1.45, -2.38, -2.85], "In44": [3.07, -1.66, -1.78], "O171": [-2.53, -2.87, 1.61], "Al164": [-2.94, -1.13, 2.78], "O227": [4.26, -0.36, -0.69], "O205": [-3.88, -2.27, -0.74], "O113": [-4.15, 1.93, -0.38], "Al140": [-4.81, -1.22, 0.37], "Al138": [1.55, 4.05, 3.01]}, "top, those over 0.1 Å from the start": {"H231": [0.0, 0.0, 0.0], "O206": [-1.42, -0.46, -0.01], "In48": [0.13, 1.1, -1.47], "Al151": [1.98, 1.34, 0.76], "Al156": [-1.0, -2.09, 1.2], "O114": [-1.42, 2.25, -0.43], "Al143": [-2.58, 1.01, 0.56], "O199": [-1.22, -0.86, 2.52], "O193": [0.94, 2.59, 1.31], "In46": [-2.11, -1.55, -1.75], "Al147": [-0.76, 3.05, 1.31], "O97": [1.14, 2.26, -2.84], "In44": [3.19, -1.7, -1.84], "Al138": [1.43, 3.94, 2.86]}, "end, those over 0.1 Å from the start": {"H231": [-0.72, -0.25, -0.01], "O206": [-1.67, -0.44, -0.06], "In48": [0.31, 1.0, -1.46], "Al151": [2.02, 1.35, 0.7], "Al156": [-1.03, -2.31, 1.33], "O114": [-1.41, 2.23, -0.4], "O199": [-1.23, -0.93, 2.48], "O193": [0.98, 2.59, 1.33], "Al147": [-0.74, 3.01, 1.29], "O97": [1.15, 2.27, -2.9], "In44": [3.16, -1.66, -1.83], "O171": [-2.65, -2.95, 1.59], "Al164": [-3.01, -1.06, 2.84], "Al138": [1.44, 3.91, 2.86]}}, "other_routes_in_r²SCAN": ["Its top lies 0.15 eV over the given one's.", "Its top lies 0.28 eV over the given one's."], "run_times": ["r²SCAN relaxation in our DFT code (230 atoms): 73 s on 16 vCPUs (AMD EPYC).", "r²SCAN single point with a search for lower states in our DFT code, 4 runs (230 atoms): 100 to 167 s each on 16 vCPUs (AMD EPYC).", "sketches of the reaction's routes from a model of springs: 6 s on 2 vCPUs (AMD EPYC).", "searches for saddles and their ends with a learned potential, and not DFT (230 atoms): 26 s on one shared H100.", "r²SCAN single point in our DFT code, 4 runs (230 atoms): 42 to 58 s each on 16 vCPUs (AMD EPYC).", "r²SCAN relaxation of a reaction's end in our DFT code, 8 runs (230 atoms): 62 to 156 s each on 16 vCPUs (AMD EPYC, Intel Xeon).", "r²SCAN elastic band in our DFT code, 3 runs (230 atoms): 663 to 801 s each on 16 vCPUs (AMD EPYC).", "HSE06 relaxation in our DFT code (230 atoms): 186 s on 16 vCPUs (AMD EPYC).", "HSE06 single point with a search for lower states in our DFT code (230 atoms): 371 s on 32 vCPUs (AMD EPYC).", "HSE06 relaxation of a reaction's end in our DFT code, 2 runs (230 atoms): 18 to 19 s each on one H200.", "HSE06 elastic band in our DFT code (230 atoms): 72 s on one H200.", "HSE06 single point with a search for lower states in our DFT code, 3 runs (230 atoms): 29 to 32 s each on one H200.", "HISS single point with a search for lower states in our DFT code, 2 runs (230 atoms): 43 to 68 s each on one H200.", "HISS single point with a search for lower states in our DFT code (230 atoms): 462 s on 32 vCPUs (AMD EPYC).", "HISS single point with a search for lower states in our DFT code (230 atoms): 51 s on one H100.", "r²SCAN displacements of hydrogen in our DFT code, 3 runs (230 atoms): 143 to 172 s each on 16 vCPUs (AMD EPYC)."]}